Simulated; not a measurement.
{"formula": "C14H26CoO6", "space_group": "P-1", "property": "Bader charges", "method": {"name": "r²SCAN+rVV10, with Bader's analysis of the density", "program": "our DFT code", "known_error": "In our tests on over 100 crystals, our DFT code's and VASP's mean charges of an element differed by 0.01 e in the median, and by about 0.3 e at most, in perchlorates, where our DFT code's match a calculation with all the electrons."}, "notes": ["Sites are numbered by element in the order of the structure's list, and are given only where an element's atoms differ by 0.05 e or more.", "A Bader charge is not an oxidation state: in a salt it's usually smaller, and in an alloy it also counts how the atoms share the space.", "Our own script averages the atoms' charges, and gives any maximum of the density on a bond between two like atoms of a non-metal or metalloid to those atoms.", "The remaining notes are on the crystal's structure and ground state.", "Without a U, the gap in r²SCAN+rVV10 of a compound with moments on an open d shell can be several times too narrow.", "r²SCAN+rVV10 can choose the wrong magnetic order, or give one to a crystal that really has none."], "caution": "The crystal's structure or ground state is in some doubt; see the notes after the results.", "structure": {"cell": {"a": 5.236, "b": 8.725, "c": 8.949, "alpha": 74.57, "beta": 80.57, "gamma": 77.87}, "sites": [["Co", "1a", 0, 0, 0], ["H", "2i", -0.0303, 0.4738, 0.6767], ["H", "2i", 0.2165, 0.786, 0.5], ["H", "2i", 0.1778, 0.1892, 0.2655], ["H", "2i", 0.2071, 0.5692, 0.815], ["H", "2i", 0.2526, 0.4585, 1.0093], ["H", "2i", 0.2629, 0.5802, 0.4914], ["H", "2i", 0.24, 0.9097, 0.6818], ["H", "2i", 0.2967, 0.147, 0.4491], ["H", "2i", 0.3736, 0.3166, 0.3012], ["H", "2i", 0.44, 0.0383, 0.7083], ["H", "2i", 0.4941, 0.7046, 0.3882], ["H", "2i", 0.4942, 0.4222, 0.8571], ["H", "2i", 0.502, 0.8506, 0.9505], ["C", "2i", -0.008, 0.3529, 0.7512], ["C", "2i", 0.1369, 0.7573, 0.284], ["C", "2i", 0.1521, 0.32, 0.8708], ["C", "2i", 0.285, 0.7018, 0.425], ["C", "2i", 0.2816, 0.4516, 0.8875], ["C", "2i", 0.3444, 0.1919, 0.3234], ["C", "2i", 0.4114, 0.9127, 0.7352], ["O", "2i", 0.1406, 0.9011, 0.2061], ["O", "2i", 0.2032, 0.1828, 0.9664], ["O", "2i", 0.3441, 0.858, 0.9002]], "relaxed_in": "r²SCAN+rVV10", "starting_structure": "a measured one from the Crystallography Open Database"}, "values": {"mean_charges_e": {"Co": 1.46, "H": 0.08, "C": 0.28, "O": -1.21}, "charges_of_unlike_sites_e": {"H1": 0.02, "H2": 0.04, "H3": 0.03, "H4": 0.03, "H5": 0.05, "H6": 0.02, "H7": 0.02, "H8": 0.01, "H9": 0.01, "H10": 0.03, "H11": 0.05, "H12": 0.06, "H13": 0.63, "C1": -0.08, "C2": 0.84, "C3": 0.8, "C4": -0.05, "C5": -0.05, "C6": -0.03, "C7": 0.5, "O1": -1.23, "O2": -1.24, "O3": -1.18}, "mean_basin_volumes_Å3": {"Co": 9.0, "H": 6.1, "C": 9.1, "O": 14.4}}, "ground_state": {"method": "r²SCAN+rVV10", "program": "our DFT code", "energy_above_hull_meV_per_atom": 120, "magnetic_order": "ferromagnetic", "kind_of_order_is_decided_in_this_method": false}, "notes_on_the_results": {"notes": ["The remaining notes are on the crystal's structure and ground state.", "Its volume ends 8% smaller than in the measured structure from which it began. The calculation leaves out thermal and zero-point expansion.", "The magnetic order is undecided, since the lowest states are too close to rank with confidence."]}, "run_times": {"this_property": ["Our DFT code, r²SCAN+rVV10 single point with Bader charges (47 atoms, 120 k-points, spin-polarised): 91 s on 16 vCPUs (AMD EPYC)."]}}